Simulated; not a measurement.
{"formula": "Cs4NdAc3S8", "space_group": "R-3m", "property": "relaxed structure and formation energy", "method": {"name": "r²SCAN+rVV10", "program": "our DFT code", "known_error": "On compounds with a large volume per atom in our tests, it missed measured formation enthalpies by 0.06 eV per atom and volumes by 1.7% on average."}, "notes": ["A learned potential took the relaxation's first steps, and DFT finished it. No distortion of lower symmetry was looked for, except any that an order of spins or orbitals brings, so the crystal may be unstable against one.", "The values with spin–orbit coupling rest on a further run, with no atom moved. All the others leave it out. In our tests on six compounds, our DFT code and VASP differed by 0.01 eV per atom on average in the coupling's effect on the formation energy.", "The hull is built from a list of measured and predicted phases of these elements, in the same method. Most of those were relaxed by a learned potential and then loosely by DFT, which in a few left the potential's cell as it was.", "A label such as Cs1 counts that element's sites, in the structure's order.", "The formation energy is relative to bcc Cs, double hcp Nd, fcc Ac and orthorhombic S₈.", "Our list of phases has no other structure of this formula, so none was compared.", "Nd is calculated as trivalent, with its 4f electrons held in the core, so their moment and levels are left out. Its PAW file is pslibrary's, regenerated with an added f projector that was set by agreement with VASP.", "Holding 4f in the core leaves false steps in formation energy from one lanthanide to the next. The energy above the hull mostly cancels these steps. A frozen 4f shell overstates the lanthanides' contraction. In our r²SCAN tests against measured cells, insulators' volumes were typically 2% too large with Pr or Nd and 1 to 2% too small with Dy to Tm, against 0.5% too large with Y, La or Lu.", "Actinium has no stable isotope, so this crystal is radioactive.", "The gap in r²SCAN+rVV10 is usually too narrow, but the 4f levels that are left out, above all Pr's and Tb's, can really lie inside a wide gap, and make the real one narrower still.", "Its values with spin–orbit coupling are our DFT code's without it, plus the changes that VASP finds in r²SCAN, since our DFT code can't add it with our PAW files that hold 4f electrons in the core."], "caution": "Some of these results are doubtful; see the notes after them.", "values": {"formation_energy_eV_per_atom": -2.171, "energy_above_hull_meV_per_atom": 8, "band_gap_eV": 2.8, "density_g_per_cm3": 4.97, "volume_Å3_per_atom": 33.68, "magnetic_order_without_4f_moments": "none", "formation_energy_with_spin_orbit_eV_per_atom": -2.157, "band_gap_with_spin_orbit_eV": 2.7, "dimensions_of_bonding": 3, "is_polar": false, "nearest_neighbours_Å": {"Nd–S": 2.9, "Ac–S": 2.99, "Cs–S": 3.52}, "neighbours": {"Cs1": "6 S at 3.61 Å [CsS₆ octahedron, angles 78 to 102°]", "Cs2": "6 S at 3.52 Å [CsS₆ octahedron, angles 74 to 106°]", "Nd": "6 S at 2.90 Å [NdS₆ octahedron, angles 86 to 94°]", "Ac": "6 S (2 at 2.99 and 4 at 3.01 Å) [AcS₆ octahedron, angles 82 to 98°]", "S1": "3 Ac at 2.99 Å and 3 Cs at 3.52 Å", "S2": "1 Nd at 2.90 Å, 2 Ac at 3.01 Å and 3 Cs (2 at 3.52 and 1 at 3.61 Å)"}, "lowest_mixture_of_other_formulas": [{"formula": "CsAcS2", "space_group": "P6_3/mmc", "share_of_atoms": 0.75, "formation_energy_eV_per_atom": -2.192, "structure_is_by_analogy": true}, {"formula": "CsNdS2", "space_group": "P6_3/mmc", "share_of_atoms": 0.25, "formation_energy_eV_per_atom": -2.136, "structure_is_from": "the Materials Project"}], "energy_above_that_mixture_meV_per_atom": 8}, "structure": {"cell": {"a": 8.787, "c": 24.176}, "sites": [["Cs", "3a", 0, 0, 0], ["Cs", "9e", 0.5, 0, 0], ["Nd", "3b", 0, 0, 0.5], ["Ac", "9d", 0.5, 0, 0.5], ["S", "6c", 0, 0, 0.2321], ["S", "18h", 0.1614, 0.8386, 0.5639]], "relaxed_in": "r²SCAN+rVV10", "before_relaxation": {"source": "a calculated one from the Alexandria database", "space_group": "R-3m", "cell": {"a": 8.865, "c": 24.352}, "sites": [["Cs", "3a", 0, 0, 0], ["Cs", "9e", 0.5, 0, 0], ["Nd", "3b", 0, 0, 0.5], ["Ac", "9d", 0.5, 0, 0.5], ["S", "6c", 0, 0, 0.2311], ["S", "18h", 0.1616, 0.8384, 0.5631]]}}, "notes_on_the_results": {"notes": ["Through its 6 S, Nd shares edges with 6 Ac. Through its 6 S, Ac shares edges with 2 Nd and 4 Ac. That count leaves out Cs.", "No moments survive from a start with parallel spins.", "Whether the band gap is direct is left open, since the calculated cell is nearly 4 copies of a smaller one, whose bands it folds together.", "In VASP's r²SCAN, the gap with spin–orbit coupling is 2.77 eV, against 2.86 eV without it."]}, "run_times": {"relaxation_and_ground_state": ["The learned potential PET-OMat, first guess at the structure, which DFT may not use (16 atoms): 8 s on 4 vCPUs (AMD EPYC).", "Our DFT code, r²SCAN+rVV10 single point (16 atoms, 25 k-points, spin-polarised): 78 s on 4 vCPUs (Intel Xeon).", "Our DFT code, r²SCAN+rVV10 single point (16 atoms, 108 k-points): 15 s on 16 vCPUs (Intel Xeon).", "Our DFT code, r²SCAN+rVV10 relaxation (16 atoms, 25 k-points, 4 steps): 42 s on 16 vCPUs (Intel Xeon).", "Our DFT code, r²SCAN+rVV10 single point with band energies, 2 runs (16 atoms, 25 k-points): 17 s (bands at 16 k-points) and 25 s (bands at 28 k-points) on 16 vCPUs (Intel Xeon)."]}}